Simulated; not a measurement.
{"formula": "Mn5Pd4Au", "space_group": "P4/mmm", "property": "magnetocrystalline anisotropy and orbital moments", "method": {"name": "r²SCAN with spin–orbit coupling, in the projected form, by second variation, summed by tetrahedra", "program": "dft", "known_error": "On 20 ferromagnetic metals in our tests, given their measured structures and orders, it had the measured easy direction for 16 and the anisotropy constant within a factor of two for 10, but another order can reverse its sign. r²SCAN has no unique form for spins that can tilt. On 60 random magnets with small cells, in the DFT code but with smearing, older PAW data and coarser k-meshes, the spin–orbit part in its multicollinear form, which we trust less, differed from the projected form's by a median of 21%, and had the other sign for 6. In the projected form, second variation came within 10% of self-consistent runs for 56 of the 58 of those that had both."}, "notes": ["With so heavy an element, second variation can be a third off a self-consistent result.", "The anisotropy is for 0 K, and includes the dipolar energy. We haven't tested the orbital moments against measurements.", "The remaining notes are on the crystal's structure and ground state.", "r²SCAN can give a metal moments that are too large, or that the real one lacks, and can choose the wrong order.", "r²SCAN's large moments on Mn made several metals' volumes over 5% too large in our tests."], "caution": "The crystal's structure or ground state is in some doubt; see the notes after the results.", "structure": {"cell": {"a": 2.865, "c": 18.323}, "sites": [["Mn", "1a", 0, 0, 0], ["Mn", "2g", 0, 0, 0.1961], ["Mn", "2g", 0, 0, 0.3927], ["Pd", "2h", 0.5, 0.5, 0.0981], ["Pd", "2h", 0.5, 0.5, 0.2943], ["Au", "1d", 0.5, 0.5, 0.5]], "relaxed_in": "r²SCAN", "starting_structure": "a calculated one from the Alexandria database"}, "values": {"anisotropy_constant_MJ_per_m3": -0.45, "anisotropy_energy_meV_per_magnetic_atom": -0.084, "easy_plane_at_right_angles_to": "c", "direction_is_clear_of_the_k_point_error": true, "orbital_moments_μB": {"spins along c": {"Mn1": 0.01, "Mn2": 0.011, "Mn3": 0.008}, "spins along a": {"Mn1": 0.01, "Mn2": 0.01, "Mn3": 0.002}}}, "ground_state": {"method": "r²SCAN", "program": "dft", "energy_above_hull_meV_per_atom": 13, "magnetic_order": "antiferromagnetic"}, "notes_on_the_results": {"notes": ["In the calculated order, spins are opposed in all of the Mn1–Mn1 pairs at 2.87 Å and in all of the Mn2–Mn2 pairs at 2.87 Å. An element's sites are numbered as they come in the structure. The real crystal's pattern can be another.", "Spin–orbit coupling is added to the collinear state by second variation. In r²SCAN the spin moments within atomic spheres are Mn1 ±4.13, Mn2 ±4.13, Mn3 ±4.15 μB.", "The spins lie in the plane at right angles to c. Along c they cost 0.084 meV per magnetic atom more, so K = −0.45 MJ/m³, to within about 0.03 from the k-points and how they are summed.", "In meV per magnetic atom, the energy along a less that along c is made of −0.184 from spin–orbit coupling in second variation with smearing, −0.003 from removing the smearing and +0.103 from the dipolar fields between the atoms (without a sample's shape). Half the change in each element's spin–orbit energy is Mn −0.062, Pd −0.071, Au −0.042. That splits what two elements cause together equally between them, and would add up to the first part if second order were exact.", "Orbital moments are means over a site's atoms, projected on orthogonalised (Löwdin) atomic orbitals, in second variation, and positive where parallel to the atom's spin.", "The dipolar part is summed over the spin density of the run without spin–orbit coupling. It leaves out each atom's field on itself, taking an atom to be all the points that lie nearest to it.", "In its projected form, r²SCAN sees the spin density only along the direction that is being tested, so a tilt of the spins away from that direction has no exchange field.", "The finest k-mesh has 968 points. The directions' energies are summed on it by tetrahedra, which have no smearing but converge more slowly with the k-mesh. The density, the spin and orbital moments and the elements' shares have a Gaussian smearing of 0.1 eV. The PAW data and the cutoff, of 528 eV, are the defaults of the DFT code.", "The remaining notes are on the crystal's structure and ground state.", "The crystal's relaxation moved far from the starting structure."]}, "run_times": {"this_property": ["r²SCAN single point (20 atoms, 121 k-points, spin-polarised): 26 s on 8 vCPUs (Intel Xeon).", "NumPy and SciPy, dipolar sum over the spin density: 13 s on 8 vCPUs (Intel Xeon).", "r²SCAN single point with force-theorem magnetic anisotropy, continued from the converged state, 2 runs (20 atoms, 121 k-points, spin-polarised): 97 s and 5.1 min (968-point k-mesh for the non-self-consistent bands) on 8 vCPUs (Intel Xeon).", "Together these used 59 vCPU-minutes."]}}